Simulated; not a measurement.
{"formula": "Na2IrO3", "space_group": "C2/m", "property": "the optical frequencies, with the atoms that move in each", "method": {"name": "lattice dynamics at Γ, starting from the crystal as relaxed in vdW-DF2", "program": "VASP 6.6.1", "run_in": "vdW-DF2", "as_run": ["VASP calculated the vibrations at Γ from displacements in vdW-DF2, for the relaxed crystal, in its magnetic order."], "in_general": "The harmonic frequencies at the zone centre of the primitive cell are calculated in the ground state's own method and magnetic order, for a metal or an insulator. They leave out the longitudinal shift, anharmonicity and the rest of the zone, so they can't show that a crystal is stable. Against 15 or more crystals' measurements, r²SCAN's and HSE06's highest frequency was typically 2 or 3% off, more if soft. Our DFT code gives the force constants, or VASP the forces on displaced atoms, from which our own scripts take them. The scripts impose the crystal's symmetry and the acoustic sum rule, and find the modes.", "caveats": ["The ground state's runs didn't search the filling of the open d or f shell, so a state of lower energy, perhaps with a gap, may have been missed."]}, "notes": ["VASP calculated the vibrations at Γ from displacements in vdW-DF2, for the relaxed crystal, in its magnetic order."], "structure": {"cell": {"a": 5.621, "b": 9.7, "c": 5.671, "beta": 109.68}, "sites": [["Na", "2a", 0, 0, 0], ["Na", "2d", 0, 0.5, 0.5], ["Na", "4g", 0, 0.3402, 0], ["Ir", "4h", 0, 0.167, 0.5], ["O", "4i", 0.2064, 0, 0.7115], ["O", "8j", 0.2458, 0.1838, 0.2918]], "relaxed_in": "vdW-DF2", "starting_structure": "a calculated one from the Materials Project"}, "values": {"lowest_optical_vibration_at_Γ_in_cm⁻¹": 113, "highest_vibration_at_Γ_without_the_longitudinal_shift_in_cm⁻¹": 496}, "notes_on_the_results": {"notes": ["Optical vibrations at Γ in cm⁻¹, each with the element that has the largest share of its kinetic energy: 113 (88% Na), 141 (88% Na), 143 (75% Ir), 145 (80% Na), 167 (76% Na), 180 (73% Ir), 180 (90% Ir), 189 (88% Na), 202 (87% Na), 222 (69% Na), 224 (65% Na), 233 (88% Na), 246 (93% Na), 248 (87% Na), 256 (84% Na), 332 (86% O), 333 (96% O), 338 (68% O), 345 (91% O), 348 (92% O), 369 (98% O), 374 (81% O), 386 (71% O), 389 (97% O), 393 (95% O), 401 (97% O), 416 (98% O), 419 (100% O), 419 (97% O), 437 (80% O), 449 (91% O), 449 (92% O), 496 (100% O).", "Each element's frequency in cm⁻¹, if one of its atoms moved in every primitive cell, all in step, with the other atoms held, as a root mean square over sites and directions: Na 218, Ir 185 and O 383. The root mean square of all the frequencies at Γ, with the three acoustic ones as zero, is 308 cm⁻¹."]}, "run_times": {"this_calculation": ["VASP, vdW-DF2 forces in one displaced cell for Γ phonons, 22 runs (12 atoms, 600 k-points, spin-polarised): 12 to 61 min each on 16 vCPUs, summing to 7.9 h."]}}